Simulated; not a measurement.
{"molecule": "GeMeBr", "what": "The cross section and rate for the ionisation of bromo(methyl)germanium by electrons, with its polarisability, in the gas", "formula": "CH3BrGe", "ligands": {"Me": "methyl"}, "about": "Each species is calculated as one molecule in vacuum, in its lowest form found. Molecules are chosen to fill series, and some have never been made.", "series": ["The ions of MMeBr, in the gas", "The ions of GeBrX, in the gas", "The ions of GeMeX, in the gas", "The ions of GeMeₙBr, in the gas", "The ions of GeMe₂₋ₙBrₙ, in the gas", "The ions of GeMeBrₙ, in the gas"], "method": {"structure": "The lowest form found of the neutral, a singlet, from starts that the learned potential OrbMol-v2 proposed. It was relaxed in ωB97X-D3(BJ), in PySCF.", "cross_section": "The binary-encounter-Bethe (BEB) model of Kim and Rudd (Phys. Rev. A 50, 3954), a formula with no fitted constant, on the binding and kinetic energies of Hartree–Fock orbitals from PySCF 2.15.1. Those are in def2-TZVP. The level with the largest share (95%) of the orbital that ωB97X-D3(BJ)'s ion lacks is moved to ωB97M-V's vertical ionisation energy, as is any that lies above that, and the others keep Hartree–Fock's energies, which are often too deep. The rates depend strongly on those levels, so they're rougher than the peak. It's the total over all the ions that a collision gives, but leaves out excitation followed by autoionisation. Orbitals of like energies are listed together. Atoms beyond Ne have that basis uncontracted, and SBKJC core potentials, after Huo and Kim (Chem. Phys. Lett. 319, 576). Ionisation from those cores is left out.", "on_G₀W₀'s_levels": "The same sum, on ωB97X-D3(BJ)'s orbitals in that basis, with their binding energies from PySCF's G₀W₀ (density-fitted, by analytic continuation), and with no level moved. Each estimates a band of the photoelectron spectrum, without spin–orbit coupling, though beyond about 20 eV a real band often breaks up into satellites. Levels that DFT puts deeper than 40 eV only keep DFT's energies, and are marked so. A level's make-up is Löwdin's, in the free atoms' orbitals.", "dipole_and_polarisability": "ωB97M-V without its VV10 term, in PySCF, with all electrons in x2c-TZVPPall and diffuse functions. The polarisability is the electronic part alone, from the dipole in small static fields."}, "checks_against_measurements": ["On 13 measured peak cross sections of main-group molecules (etchants, CO2 and halides of Si, Ga, Ge and Sn), BEB on Hartree–Fock's levels is off by a mean of 1.54 Å² (20.6%), and it misses the limits that were set beforehand (20% in values, 50% in their differences, and 85% of those with the right sign). Its mean signed error is -9.8%, and its largest is 3.71 Å². Its differences between related molecules are 38% off, and 10 of the 11 that are clearly not zero have the right sign. On those 13, BEB on G₀W₀'s levels is off by 22.7%, and misses the limits too. On 7 more (alcohols, oxides of nitrogen and C2H2), which are too few to judge, the two are off by 12.5% and 20.6%, or 16.1% and 19.5% with a rough value for SiMe4.", "The rates, and the cross sections away from the peak, aren't checked.", "On 240 measured photoelectron bands up to 20 eV, of 50 small closed-shell molecules with no metal (matched in order), G₀W₀ is off by a mean of 0.24 eV (1.6%) and at most 1.0 eV, which passes the limit of 3% that was set beforehand. On 58 measured first bands of closed shells, many with heavy atoms, G₀W₀ is off by a mean of 0.15 eV (1.3%) and at most 0.5 eV, which passes the limit of 3% that was set beforehand. Radicals' aren't checked.", "On 16 measured polarisabilities (of hydrides, halides, three metallocenes and OsO4), ωB97M-V is off by a mean of 0.31 Å³ (3.6%), which passes the limit of 6% that was set beforehand, as do its trends. It had no case like this one, so this counts as unchecked."], "vertical_ionisation_energy_eV": {"ωB97M-V": 9.0, "PBE0-D3(BJ)": 8.86, "r²SCAN-D4": 8.8, "B2GP-PLYP-D3(BJ)": 8.94, "CCSD(T)": 9.07}, "Hartree–Fock_orbitals_[binding_eV,kinetic_eV,electrons]": [[9.1, 18.4, 2, "moved to the ionisation energy"], [11.2, 17.4, 4], [12.2, 19.9, 2], [15.5, 24.8, 4], [17.4, 14.5, 2], [25.8, 30.8, 2], [27.7, 13.2, 2], [305.3, 435.9, 2]], "BEB_cross_section_Å²": {"10 eV": 0.233, "12 eV": 0.925, "15 eV": 2.61, "20 eV": 5.29, "30 eV": 8.56, "50 eV": 10.7, "70 eV": 10.8, "100 eV": 10.0, "200 eV": 7.45, "500 eV": 4.15, "1000 eV": 2.47}, "its_peak": {"eV": 60, "Å²": 10.8}, "BEB_rate_coefficient_for_Maxwellian_electrons_m³_per_s": {"kT = 2 eV": {"value": 4.8e-16, "with_the_methods'_highest_and_lowest_ionisation_energies": [4.7e-16, 5.3e-16]}, "kT = 3 eV": {"value": 3.5e-15, "with_the_methods'_highest_and_lowest_ionisation_energies": [3.4e-15, 3.6e-15]}, "kT = 5 eV": {"value": 2e-14, "with_the_methods'_highest_and_lowest_ionisation_energies": [2e-14, 2e-14]}, "kT = 10 eV": {"value": 9e-14, "with_the_methods'_highest_and_lowest_ionisation_energies": [8.9e-14, 9.1e-14]}}, "on_G₀W₀'s_levels": {"G₀W₀_levels_[binding_eV,kinetic_eV,electrons,make-up]": [[9.1, 19.9, 2, "31% Ge 4p, 26% Br 4p"], [10.7, 17.5, 4, "86% Br 4p"], [11.6, 20.2, 2, "51% Br 4p, 25% C 2p"], [14.5, 25.0, 4, "57% C 2p, 36% H 1s"], [16.3, 14.7, 2, "50% Ge 4s, 22% C 2p"], [22.6, 31.4, 2, "48% C 2s, 35% H 1s"], [23.8, 13.1, 2, "82% Br 4s"], [279.3, 435.5, 2, "99% C 1s", "DFT's"]], "BEB_cross_section_Å²": {"10 eV": 0.205, "12 eV": 1.08, "15 eV": 2.92, "20 eV": 5.87, "30 eV": 9.42, "50 eV": 11.6, "70 eV": 11.6, "100 eV": 10.8, "200 eV": 7.96, "500 eV": 4.42, "1000 eV": 2.62}, "its_peak": {"eV": 59, "Å²": 11.7}, "BEB_rate_coefficient_for_Maxwellian_electrons_m³_per_s": {"kT = 2 eV": 5.3e-16, "kT = 3 eV": 3.8e-15, "kT = 5 eV": 2.2e-14, "kT = 10 eV": 9.9e-14}, "agreement": "Its first level, at 9.06 eV, is 1% above ωB97M-V's vertical ionisation energy without its spin–orbit shift. Its peak is 8% above that on Hartree–Fock's levels, and its rate at kT = 3 eV is 11% above theirs."}, "in_ωB97M-V": {"dipole_moment_D": 2.4, "mean_polarisability_Å³": 10.4}, "atoms_in_ωB97X-D3(BJ)_Å": "Ge 0.000 0.000 0.000; C 1.824 0.604 -0.469; H 2.560 -0.056 -0.001; H 1.976 0.612 -1.551; H 1.990 1.609 -0.070; Br 0.265 0.198 2.319", "run_times": ["ωB97X-D3(BJ) relaxations of a neutral species, with its vibrations, and its single points in four functionals and with spin–orbit coupling, and its ions at that structure, its Hartree–Fock orbitals and its dipole in small fields, in PySCF (6 atoms): 310 s on 4 vCPUs (Intel Xeon).", "ωB97X-D3(BJ) single points of a neutral and its cation, with the neutral's Hartree–Fock orbitals and G0W0 levels, in PySCF (6 atoms): 48 s on 4 vCPUs (Intel Xeon)."]}